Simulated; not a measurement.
{"material": "La₃Sn₇ on AlSb(110)", "family": "metallic compounds on III–V and II–VI semiconductors", "design": {"semiconductor": "AlSb", "face": "(110)", "contact": "La3Sn7"}, "name": "La₃Sn₇ on AlSb(110)", "semiconductor": "AlSb", "semiconductor_face": "(110)", "contact": "La3Sn7", "contact_structure": "relaxed from COD 1563210", "contact_space_group": "Cmmm", "spin": "none, so any magnetic order is left out", "terminating_element": null, "segregated_element": null, "method": "Periodic cells of alternating semiconductor and contact, each with two interfaces and its own orientation of the contact, which takes the strain. The learned potential PET-MAD chose each cell's endings and arrangement. Our DFT code then relaxed all but the semiconductor's middle in r²SCAN (PAW, 480 eV). A barrier joins r²SCAN's Fermi level to the bulk's HSE06 band edges through the electrostatic potential in that middle, with spin–orbit coupling in the valence edge. It and the interface energy are means of the cell's two interfaces. The interface energy is against the bulk semiconductor and the strained contact, whose strain energy is the learned potential's, at the chemical potentials given, which are in the middle of any range that is left free, and against the pure element for any added atoms. That with no reservoir has each cell at the potentials that favour it least, of those that the two crystals allow. A relaxation has settled once its forces are under 0.12 eV/Å and the next step promises under 0.03 eV, or once they are under 0.35 eV/Å and two steps have gained under 0.03 eV.", "check_against_measurements": {"summary": "This method failed its comparison with measurements on such contacts. Against 47 published barriers of cleanly laid contacts on III–V crystals, nearly all pure metals and two on an antimony-covered face, it was 0.30 eV off (root mean square), and 0.19 eV too low on average. The difference between two contacts on one crystal was 0.22 eV off, which is worse than the 0.17 eV of predicting none, though the difference between two semiconductors under one metal did beat that. These compounds, the ordered alloys and interface energies are unchecked. So these values are this method's, and aren't known to be a real contact's.", "properties": {}}, "notes": ["with one cell, the barrier is that of the arrangement found, and another search could give a different one", "every interface is clean and at 0 K; the search lets the outer 3 to 4 Å of each crystal mix, which for a reactive metal can take up most or all of the contact, as that may be only 11 Å thick", "the search is short and can miss the lowest arrangement, and the barriers have no image lowering or band bending", "the k-mesh is shifted to leave out the zone's centre, so states at a band's very edge aren't sampled; a negative barrier means that the Fermi level lies in the band, and its size is rough", "VASP supplied the band edges' small steps from the k-mesh to the true extrema, and the spin–orbit shift"], "electron_barrier_eV": 0.82, "hole_barrier_eV": 0.75, "hse06_band_gap_eV": 1.57, "interface_energy_J_per_m2": 0.21, "interface_energy_with_no_reservoir_J_per_m2": 0.98, "values_are": "means over the cells", "cells_without_a_result": 0, "barrier_standard_error_eV": 0.15, "barrier_standard_error_is": "from the difference between a cell's two interfaces", "chemical_potentials_against_the_elements_eV": {"Al": -0.27, "Sb": -0.27, "La": -1.26, "Sn": -0.54}, "cells": [{"contact_face": "(010)", "contact_strains_percent": [0.2, -6.0], "area_angstrom2": 81.0, "formula": "Al42La21Sb45Sn36", "electron_barrier_eV": 0.82, "hole_barrier_eV": 0.75, "interface_energy_J_per_m2": 0.21, "rough_electron_barriers_at_the_semiconductors_upper_and_lower_faces_from_the_field_in_its_middle_eV": [0.67, 0.97], "k_mesh": [4, 2, 1], "largest_force_eV_per_angstrom": 0.073, "relaxation_settled": true, "thickest_mixed_layer_angstrom": 1.1, "contact_atoms": 57, "contact_atoms_over_3.6_angstrom_from_the_semiconductors": 45, "structure_from_the_learned_potential": {"lattice_angstrom": [[0.0, 6.18, 0.0], [-13.11, 0.0, 0.0], [-0.976, -0.276, 52.098]], "species": ["Sn", "Sn", "Sn", "Sn", "Sn", "Sn", "Sn", "Sn", "La", "La", "La", "La", "Sb", "Sb", "Sb", "Sb", "Al", "Al", "Sb", "Al", "Al", "Al", "Sb", "Sb", "Sb", "Al", "Sb", "Sb", "Al", "Al", "Al", "Sb", "Al", "Al", "Sb", "Sb", "Sb", "Al", "Al", "Al", "Al", "Sb", "Sb", "Sb", "Al", "Al", "Al", "Sb", "Sb", "Sb", "Al", "Al", "Al", "Sb", "Sb", "Sb", "Al", "Al", "Al", "Sb", "Sb", "Sb", "Al", "Al", "Al", "Sb", "Sb", "Sb", "Al", "Al", "Al", "Sb", "Sb", "Sb", "Al", "Sb", "Sb", "Al", "Sb", "Al", "Sb", "Al", "Al", "Al", "Sb", "Sb", "Al", "Sb", "Al", "Al", "Sb", "Sb", "Al", "Sb", "Sb", "Sb", "Al", "Al", "La", "Sb", "La", "La", "La", "La", "Sn", "Sn", "Sn", "Sn", "Sn", "Sn", "Sn", "Sn", "La", "La", "La", "La", "Sn", "Sn", "Sn", "Sn", "Sn", "Sn", "Sn", "Sn", "Sn", "Sn", "Sn", "Sn", "La", "La", "La", "La", "Sn", "Sn", "Sn", "Sn", "Sn", "Sn", "Sn", "Sn", "La", "La", "La", "La"], "cartesian_positions_angstrom": [[-0.556, 3.051, -20.179], [-7.131, 3.05, -20.116], [-10.604, 6.022, -20.067], [-4.085, 6.006, -19.974], [-2.27, 1.481, -18.54], [-8.826, 1.445, -18.481], [-12.115, 4.43, -18.096], [-5.607, 4.41, -17.997], [-8.864, 4.535, -17.214], [-2.288, 4.561, -17.097], [-12.208, 1.308, -17.054], [-5.553, 1.322, -17.007], [-2.319, 1.36, -15.772], [-9.087, 1.252, -15.674], [-12.989, 4.723, -14.488], [-4.471, 4.734, -14.434], [-6.668, 2.989, -14.285], [-10.768, 3.073, -14.166], [-8.679, 4.688, -13.962], [-2.182, 3.373, -13.946], [-13.088, 6.121, -12.13], [-4.382, 6.149, -12.116], [-2.168, 1.52, -12.018], [-6.529, 1.561, -12.008], [-10.94, 1.537, -11.992], [-8.72, 0.068, -11.846], [-0.015, 4.64, -9.883], [-4.341, 4.647, -9.882], [-2.181, 3.068, -9.818], [-6.524, 3.106, -9.825], [-10.946, 3.1, -9.816], [-8.734, 4.613, -9.759], [-4.364, 6.168, -7.664], [-0.003, 6.168, -7.665], [-6.536, 1.546, -7.653], [-10.936, 1.543, -7.647], [-2.181, 1.538, -7.64], [-8.737, 6.201, -7.619], [-10.925, 3.09, -5.463], [-6.555, 3.09, -5.463], [-2.185, 3.09, -5.463], [-13.11, 4.635, -5.463], [-8.74, 4.635, -5.463], [-4.37, 4.635, -5.463], [-8.74, 0.0, -3.278], [-4.37, 0.0, -3.278], [-13.11, 0.0, -3.278], [-10.925, 1.545, -3.278], [-6.555, 1.545, -3.278], [-2.185, 1.545, -3.278], [-6.555, 3.09, -1.092], [-2.185, 3.09, -1.092], [-10.925, 3.09, -1.092], [-8.74, 4.635, -1.092], [-4.37, 4.635, -1.092], [0.0, 4.635, -1.092], [-4.37, 0.0, 1.092], [-13.11, 0.0, 1.092], [-8.74, 0.0, 1.092], [-6.555, 1.545, 1.092], [-2.185, 1.545, 1.092], [-10.925, 1.545, 1.092], [-2.185, 3.09, 3.278], [-10.925, 3.09, 3.278], [-6.555, 3.09, 3.278], [-4.37, 4.635, 3.278], [0.0, 4.635, 3.278], [-8.74, 4.635, 3.278], [-13.11, 0.0, 5.463], [-8.74, 0.0, 5.463], [-4.37, 0.0, 5.463], [-2.185, 1.545, 5.463], [-10.925, 1.545, 5.463], [-6.555, 1.545, 5.463], [-6.559, 3.137, 7.594], [-0.001, 4.62, 7.641], [-8.764, 4.639, 7.663], [-10.93, 3.072, 7.659], [-4.351, 4.64, 7.663], [-2.188, 3.073, 7.659], [-6.558, 1.483, 9.693], [-13.116, 0.02, 9.779], [-8.764, 6.165, 9.858], [-4.356, 6.166, 9.859], [-10.936, 1.555, 9.878], [-2.182, 1.557, 9.88], [-6.562, 2.992, 11.817], [-0.006, 4.708, 11.99], [-10.941, 3.124, 12.054], [-2.18, 3.121, 12.06], [-4.384, 4.633, 12.074], [-8.736, 4.635, 12.075], [-0.003, 0.346, 13.954], [-6.562, 1.297, 13.998], [-10.893, 1.834, 14.4], [-2.225, 1.83, 14.407], [-4.123, 6.138, 14.492], [-9.011, 6.129, 14.503], [-6.566, 4.34, 14.692], [-13.108, 4.492, 15.797], [-13.093, 1.351, 17.113], [-3.111, 4.176, 17.119], [-9.999, 4.185, 17.157], [-6.572, 1.068, 17.263], [-6.52, 4.153, 17.997], [-3.266, 1.098, 18.071], [-9.842, 1.095, 18.111], [-13.1, 4.378, 18.582], [-4.909, 5.738, 19.918], [-8.211, 2.709, 19.927], [-1.737, 2.65, 20.08], [-11.373, 5.901, 20.227], [-11.462, 2.758, 21.066], [-8.15, 5.777, 20.994], [-4.954, 2.68, 20.986], [-1.673, 5.787, 21.08], [-9.797, 1.167, 23.454], [-6.551, 4.24, 23.467], [-3.316, 1.161, 23.473], [-13.118, 4.258, 23.492], [-13.116, 1.169, 23.499], [-9.807, 4.266, 23.492], [-6.553, 1.153, 23.478], [-3.313, 4.234, 23.488], [-11.477, 5.807, 26.013], [-8.198, 2.716, 26.016], [-4.923, 5.802, 26.02], [-1.644, 2.713, 26.017], [-1.655, 5.803, 26.025], [-11.471, 2.716, 26.018], [-8.194, 5.806, 26.03], [-4.928, 2.711, 26.042], [-0.01, 1.162, 28.552], [-9.837, 4.255, 28.562], [-6.56, 1.158, 28.572], [-3.295, 4.257, 28.572], [-13.112, 4.251, 28.582], [-9.828, 1.16, 28.561], [-6.563, 4.248, 28.602], [-3.286, 1.163, 28.581], [-1.657, 5.82, 31.027], [-11.448, 2.679, 31.014], [-8.219, 5.824, 31.033], [-4.914, 2.689, 31.042]]}, "structure_relaxed_in_r2scan": {"lattice_angstrom": [[0.0, 6.18, 0.0], [-13.11, 0.0, 0.0], [-0.974, -0.277, 52.228]], "species": ["Sn", "Sn", "Sn", "Sn", "Sn", "Sn", "Sn", "Sn", "La", "La", "La", "La", "Sb", "Sb", "Sb", "Sb", "Al", "Al", "Sb", "Al", "Al", "Al", "Sb", "Sb", "Sb", "Al", "Sb", "Sb", "Al", "Al", "Al", "Sb", "Al", "Al", "Sb", "Sb", "Sb", "Al", "Al", "Al", "Al", "Sb", "Sb", "Sb", "Al", "Al", "Al", "Sb", "Sb", "Sb", "Al", "Al", "Al", "Sb", "Sb", "Sb", "Al", "Al", "Al", "Sb", "Sb", "Sb", "Al", "Al", "Al", "Sb", "Sb", "Sb", "Al", "Al", "Al", "Sb", "Sb", "Sb", "Al", "Sb", "Sb", "Al", "Sb", "Al", "Sb", "Al", "Al", "Al", "Sb", "Sb", "Al", "Sb", "Al", "Al", "Sb", "Sb", "Al", "Sb", "Sb", "Sb", "Al", "Al", "La", "Sb", "La", "La", "La", "La", "Sn", "Sn", "Sn", "Sn", "Sn", "Sn", "Sn", "Sn", "La", "La", "La", "La", "Sn", "Sn", "Sn", "Sn", "Sn", "Sn", "Sn", "Sn", "Sn", "Sn", "Sn", "Sn", "La", "La", "La", "La", "Sn", "Sn", "Sn", "Sn", "Sn", "Sn", "Sn", "Sn", "La", "La", "La", "La"], "cartesian_positions_angstrom": [[-0.577, 3.04, -20.181], [-7.158, 3.026, -20.096], [-10.588, 6.044, -20.068], [-4.076, 6.023, -20.02], [-2.249, 1.447, -18.545], [-8.849, 1.443, -18.446], [-12.1, 4.419, -18.184], [-5.574, 4.414, -18.078], [-8.86, 4.526, -17.216], [-2.271, 4.539, -17.142], [-12.213, 1.297, -16.995], [-5.516, 1.324, -16.881], [-2.27, 1.368, -15.755], [-9.098, 1.231, -15.626], [-12.97, 4.75, -14.495], [-4.482, 4.782, -14.442], [-6.66, 3.044, -14.3], [-10.783, 3.063, -14.138], [-8.71, 4.653, -13.942], [-2.185, 3.404, -13.968], [-13.109, 6.113, -12.122], [-4.374, 6.151, -12.109], [-2.174, 1.552, -12.021], [-6.523, 1.557, -12.039], [-10.967, 1.525, -11.961], [-8.726, 0.078, -11.868], [-0.021, 4.65, -9.86], [-4.347, 4.652, -9.869], [-2.183, 3.076, -9.812], [-6.528, 3.104, -9.853], [-10.95, 3.11, -9.814], [-8.736, 4.62, -9.776], [-4.37, 6.174, -7.662], [-0.001, 6.179, -7.658], [-6.544, 1.553, -7.657], [-10.929, 1.545, -7.64], [-2.187, 1.537, -7.632], [-8.733, 6.192, -7.63], [-10.925, 3.09, -5.463], [-6.555, 3.09, -5.463], [-2.185, 3.09, -5.463], [-13.11, 4.635, -5.463], [-8.74, 4.635, -5.463], [-4.37, 4.635, -5.463], [-8.74, 0.0, -3.278], [-4.37, 0.0, -3.278], [-13.11, 0.0, -3.278], [-10.925, 1.545, -3.278], [-6.555, 1.545, -3.278], [-2.185, 1.545, -3.278], [-6.555, 3.09, -1.092], [-2.185, 3.09, -1.092], [-10.925, 3.09, -1.092], [-8.74, 4.635, -1.092], [-4.37, 4.635, -1.092], [0.0, 4.635, -1.092], [-4.37, 0.0, 1.092], [-13.11, 0.0, 1.092], [-8.74, 0.0, 1.092], [-6.555, 1.545, 1.092], [-2.185, 1.545, 1.092], [-10.925, 1.545, 1.092], [-2.185, 3.09, 3.278], [-10.925, 3.09, 3.278], [-6.555, 3.09, 3.278], [-4.37, 4.635, 3.278], [0.0, 4.635, 3.278], [-8.74, 4.635, 3.278], [-13.11, 0.0, 5.463], [-8.74, 0.0, 5.463], [-4.37, 0.0, 5.463], [-2.185, 1.545, 5.463], [-10.925, 1.545, 5.463], [-6.555, 1.545, 5.463], [-6.558, 3.133, 7.595], [-0.003, 4.628, 7.636], [-8.761, 4.641, 7.651], [-10.928, 3.08, 7.654], [-4.354, 4.641, 7.652], [-2.188, 3.08, 7.654], [-6.561, 1.478, 9.68], [-13.116, 0.037, 9.78], [-8.768, 6.168, 9.85], [-4.354, 6.167, 9.851], [-10.933, 1.576, 9.869], [-2.188, 1.576, 9.869], [-6.557, 2.985, 11.801], [-0.006, 4.745, 11.984], [-10.949, 3.134, 12.069], [-2.173, 3.136, 12.067], [-4.389, 4.647, 12.06], [-8.731, 4.645, 12.058], [-0.016, 0.371, 13.98], [-6.57, 1.316, 13.99], [-10.884, 1.86, 14.416], [-2.243, 1.872, 14.417], [-4.139, 6.184, 14.461], [-9.004, 6.159, 14.468], [-6.565, 4.311, 14.671], [-13.098, 4.484, 15.732], [-13.078, 1.292, 17.172], [-3.125, 4.164, 17.036], [-9.996, 4.159, 17.065], [-6.583, 1.032, 17.235], [-6.516, 4.117, 17.982], [-3.234, 1.069, 18.108], [-9.84, 1.069, 18.134], [-13.069, 4.318, 18.528], [-4.918, 5.711, 19.889], [-8.215, 2.709, 19.896], [-1.755, 2.674, 20.057], [-11.406, 5.889, 20.192], [-11.454, 2.761, 21.098], [-8.15, 5.766, 21.005], [-4.965, 2.658, 20.998], [-1.666, 5.778, 21.076], [-9.806, 1.166, 23.492], [-6.559, 4.241, 23.504], [-3.32, 1.147, 23.511], [-13.119, 4.256, 23.544], [-13.113, 1.161, 23.493], [-9.799, 4.267, 23.5], [-6.557, 1.146, 23.497], [-3.318, 4.232, 23.482], [-11.476, 5.792, 26.038], [-8.195, 2.71, 26.007], [-4.922, 5.805, 26.101], [-1.649, 2.709, 25.986], [-1.653, 5.798, 26.054], [-11.469, 2.701, 26.044], [-8.189, 5.802, 26.056], [-4.927, 2.716, 26.058], [0.006, 1.158, 28.59], [-9.82, 4.246, 28.6], [-6.552, 1.159, 28.632], [-3.294, 4.249, 28.617], [-13.123, 4.246, 28.594], [-9.834, 1.155, 28.575], [-6.567, 4.245, 28.628], [-3.294, 1.176, 28.579], [-1.658, 5.827, 31.032], [-11.457, 2.682, 31.048], [-8.217, 5.818, 31.083], [-4.911, 2.679, 31.097]]}}], "notes_on_the_results": {"notes": ["the search could add or remove atoms at the chemical potentials given, as if from a reservoir, and the interface energy includes what that gained; had the two crystals been their only source, with pure elements left over, the same cells would give 0.98 J/m², or less if those elements reacted in turn"]}, "run_times": ["structure search with the learned potential PET-MAD (144 atoms): 796 s on 16 vCPUs (AMD EPYC).", "r²SCAN relaxation in our DFT code (144 atoms): 230 s on 16 vCPUs (Intel Xeon).", "r²SCAN single point in our DFT code (144 atoms): 1,303 s on 16 vCPUs (Intel Xeon)."]}